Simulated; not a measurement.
{"formula": "Cu2ZnSnSe3S", "space_group": "Cm", "property": "lattice thermal conductivity", "of": {"temperature_K": 300}, "method": {"name": "the phonons' Boltzmann equation with three-phonon, four-phonon and isotope scattering but none by electrons, and wave-like tunnelling between branches, on forces from r²SCAN", "program": "The DFT code, phono3py 4.13 and FourPhonon 1.3, with our own scripts for the force constants", "known_error": "In our test of r²SCAN near 300 K on 44 crystals that are bonded in three dimensions, it lay typically 13% above single crystals' measured values and 50% above polycrystals', and one in ten was off by a factor of 2. None of those was a metal or a magnet, or held hydrogen."}, "notes": ["Se and S are ordered here on sites with like surroundings, over which a real sample may mix them at random. The conductivity is the ordered model's. Scattering by disorder is left out, so the disordered alloy's may be several times lower, above all where it mixes unlike masses.", "The conductivity is a mean over directions, for the perfect lattice as it is at 0 K, whether or not that survives to this temperature.", "The force constants were fitted to the forces in 178 randomly displaced supercells, without the long-range forces of Born charges, which need a gap.", "In r²SCAN the crystal has no gap, or one of under 0.1 eV. Heat that electrons carry, which is most of a good metal's, is left out, and so is their scattering of phonons. In our test, InAs, InSb and black phosphorus, whose calculated gaps are under 0.1 eV, came within 13% of their measured conductivities. Cu, TiC and θ-TaN came within 15% of the lattice's part in published calculations that have that scattering, but W was 4 times as high. Al was about 2 to 3.5 times as high as published even without it. TiN, HfN, TaC and NbC, which were checked for their high values, were 4 to 9 times as high as published lattice parts.", "The strongest bonds set the cubic forces' share, which says little of a loosely held atom.", "The carriers' medians are weighted by the heat that each mode carries, and that of the free path needn't be the product of the other two. These medians follow whichever modes still carry the heat, so more scattering can raise them.", "Branches are counted from the lowest at each wavevector.", "The phonons' mesh has 1,458 wavevectors, and a listed mode's share of the heat is that of all its equivalent wavevectors together. The modes nearest Γ also stand for the longer waves that the mesh misses, so their shares, and those of the lowest frequencies, depend on the mesh.", "Tunnelling between branches is in the conductivity, and is left out of the shares of the heat and of the medians.", "An element's sites are numbered in the order in which the structure lists them.", "The heat capacity and the diffusivity too are the vibrations' alone.", "The supercells' electrons are smeared by 0.2 eV, which weakens any anomaly that comes from the Fermi surface.", "Wavevectors q are in the reciprocal axes of the conventional cell.", "The values leave out spin–orbit coupling.", "The remaining notes are on the crystal's structure and ground state.", "r²SCAN puts Cu's and Ag's filled d levels too high, so such a compound's gap is typically 0.6 to 1.1 eV too narrow, and can close."], "structure": {"cell": {"a": 7.919, "b": 7.966, "c": 6.894, "beta": 125.12}, "sites": [["Cu", "4b", 0, 0.2357, 0], ["Zn", "2a", -0.0032, 0, 0.4789], ["Sn", "2a", 0.4885, 0, 0.4852], ["Se", "2a", 0.615, 0, 0.2141], ["Se", "4b", 0.1282, 0.24, 0.7553], ["S", "2a", 0.1062, 0, 0.2249]], "relaxed_in": "r²SCAN", "starting_structure": "a calculated one from the Materials Project"}, "values": {"conductivity_W_per_m_K": 6.8, "conductivity_by_axis_W_per_m_K": {"a": 6.8, "b": 6.9, "c": 6.7}, "isotopically_pure_conductivity_W_per_m_K": 6.9, "conductivity_in_100_nm_grains_W_per_m_K": 2.7, "conductivity_by_axis_within_one_100_nm_grain_W_per_m_K": {"a": 2.9, "b": 2.9, "c": 2.4}, "frequency_below_which_heat_is_carried_in_100_nm_grains_cm-1": {"50%": 46, "90%": 87}, "percent_of_heat_by_the_lowest_three_branches_in_100_nm_grains": 70, "lattice_thermal_diffusivity_mm2_per_s": 3.9, "isochoric_heat_capacity_MJ_per_m3_K": 1.76, "heat_carriers": {"median_free_path_nm": 270, "median_speed_km_per_s": 2.3, "median_lifetime_ps": 100, "percent_of_heat_capacity_that_carries_half_the_heat": 0.29}, "frequency_below_which_heat_is_carried_cm-1": {"50%": 29, "90%": 68}, "percent_of_heat_by_frequency_cm-1": {"0 to 20": 23, "20 to 30": 31, "30 to 40": 19, "40 to 50": 8, "50 to 60": 6, "60 to 70": 4, "70 to 80": 4, "80 to 90": 2, "over 90": 4}, "percent_of_heat_by_branch": {"1": 34, "2": 26, "3": 28, "4": 1, "5": 2, "6": 3, "7 to 24": 7}, "modes_that_carry_the_most_heat": [{"branch": 3, "at": "q = (0, 1/9, 0)", "equivalent_wavevectors": 2, "frequency_cm-1": 21, "speed_km_per_s": 4.5, "lifetime_ps": 250, "percent_of_heat": 3.8}, {"branch": 3, "at": "q = (0, 0, 1/9)", "equivalent_wavevectors": 2, "frequency_cm-1": 27, "speed_km_per_s": 4.0, "lifetime_ps": 210, "percent_of_heat": 3.2}, {"branch": 3, "at": "q = (1/9, 0, −1/9)", "equivalent_wavevectors": 2, "frequency_cm-1": 26, "speed_km_per_s": 4.5, "lifetime_ps": 170, "percent_of_heat": 3.1}, {"branch": 3, "at": "q = (1/9, 0, 0)", "equivalent_wavevectors": 2, "frequency_cm-1": 26, "speed_km_per_s": 4.5, "lifetime_ps": 160, "percent_of_heat": 3.0}, {"branch": 3, "at": "q = (1/9, 1/9, −1/9)", "equivalent_wavevectors": 4, "frequency_cm-1": 32, "speed_km_per_s": 4.2, "lifetime_ps": 110, "percent_of_heat": 3.0}, {"branch": 3, "at": "q = (1/9, 1/9, 0)", "equivalent_wavevectors": 4, "frequency_cm-1": 32, "speed_km_per_s": 4.2, "lifetime_ps": 95, "percent_of_heat": 2.6}, {"branch": 1, "at": "q = (1/9, 1/9, −1/9)", "equivalent_wavevectors": 4, "frequency_cm-1": 15, "speed_km_per_s": 2.5, "lifetime_ps": 250, "percent_of_heat": 2.3}, {"branch": 1, "at": "q = (1/9, 1/9, 0)", "equivalent_wavevectors": 4, "frequency_cm-1": 15, "speed_km_per_s": 2.5, "lifetime_ps": 240, "percent_of_heat": 2.3}], "heat_capacity_weighted_anharmonic_linewidth_percent_of_frequency": 2.7, "cubic_forces_at_classical_thermal_displacements_percent_of_harmonic": 22, "four_phonon_percent_of_heat_carrying_phonons_scattering": 15, "tunnelling_percent_of_conductivity": 2}, "ground_state": {"method": "r²SCAN", "program": "dft", "energy_above_hull_meV_per_atom": 20, "magnetic_order": "none"}, "notes_on_the_results": {"notes": ["The conductivity would be 18% higher without four-phonon scattering, and unchanged in the relaxation-time approximation.", "Our own correction for the longest sound waves, which phono3py's mesh samples poorly, gives 17% of the conductivity.", "The grains' walls are taken to scatter every phonon. The conductivity in grains includes 0.12 W/(m K) of tunnelling, which was calculated again with the walls' scattering added to the modes' widths. The values by axis within one grain include tunnelling.", "By the fitted force constants, the lowest optical mode at Γ is 62 cm⁻¹, moving the atoms mostly along a, with 33% of its kinetic energy on Cu, 29% on Se (18% on Se2 and 11% on Se1), 20% on Sn and 16% on Zn; and the lowest mode of the waves that double the cell, at q = (1, 0, 1/2), is 46 cm⁻¹, moving the atoms mostly along a, with 54% of its kinetic energy on Cu and 46% on Se (46% on Se2). A mode can be low because its atoms are heavy, so these shares needn't show which atom is held most loosely.", "A separate calculation of its harmonic spectrum, by frozen waves, found no imaginary mode at its own wavevectors."]}, "run_times": {"this_property": ["Drawing of randomly displaced supercells: 2 s on 4 vCPUs (AMD EPYC).", "r²SCAN single point, 182 runs: from 11 s (24 atoms, 40 k-points) to 53 s (40 atoms, 60 k-points) on 16 vCPUs (AMD EPYC), summing to 78 min.", "phono3py and FourPhonon, phonon Boltzmann transport with three-phonon scattering and randomly sampled four-phonon processes, after a fit of force constants to given forces (8 atoms, 1,458 three-phonon q-points): 7.5 min on 16 vCPUs (AMD EPYC).", "Together these used 23 vCPU-hours."]}}